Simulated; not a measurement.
{"formula": "MoPd6Au", "space_group": "P4/mmm", "property": "magnetic ground state among collinear orders", "method": {"name": "r²SCAN", "program": "dft", "known_error": "On metals with no moment on V to Ni or in an f shell in our tests, it told rightly whether a magnet has a net moment or is an antiferromagnet in 4 of 7, gave moments to 7 of 18 that have no magnetic order, and made weak magnets' moments several times too large. Its competing phases and elements may have used any of our builds. Put on one zero, their energies agreed within 0.13 meV per atom in nine of ten, but about one magnetic run in fifty ended in another state."}, "notes": ["The moments are spins alone, and a site's is that within a sphere whose radius is about 0.4 of its atom's shortest bond.", "The values with spin–orbit coupling rest on a further run, with no atom moved and the spins started along c. All the others leave it out."], "caution": "Some of these results are doubtful; see the notes after them.", "values": {"magnetic_order": "antiferromagnetic", "kind_of_order_is_decided_in_this_method": false, "net_moment_μB_per_formula_unit": 0.0, "site_moments_μB": {"Mo": [0.36, -0.36]}, "with_spin_orbit": {"sizes_of_spin_moments_μB": {"Mo": 0.22}}, "without_it_on_the_same_k_points": {"sizes_of_spin_moments_μB": {"Mo": 0.23}}, "list_of_orders": [{"order": "the ground state's order (spins opposed in all of the Mo–Mo pairs at 3.93 Å and all at 7.89 Å)", "energy_meV_per_magnetic_atom": -2.2}, {"order": "spins opposed in all of the Mo–Mo pairs at 3.93 Å and none at 7.89 Å", "energy_meV_per_magnetic_atom": -1.4}, {"order": "spins opposed in none of the Mo–Mo pairs at 3.93 Å and all at 7.89 Å", "energy_meV_per_magnetic_atom": -1.3}, {"order": "parallel spins", "energy_meV_per_magnetic_atom": 0}]}, "structure": {"cell": {"a": 3.926, "c": 7.889}, "sites": [["Mo", "1a", 0, 0, 0], ["Pd", "1c", 0.5, 0.5, 0], ["Pd", "1d", 0.5, 0.5, 0.5], ["Pd", "4i", 0, 0.5, 0.2372], ["Au", "1b", 0, 0, 0.5]], "relaxed_in": "r²SCAN", "starting_structure": "a calculated one from the Alexandria database"}, "ground_state": {"method": "r²SCAN", "program": "dft", "energy_above_hull_meV_per_atom": 0}, "notes_on_the_results": {"notes": ["By their coarse meshes of k-points, the list's energies can be several meV off.", "The magnetic order is undecided, since the lowest states are too close to rank with confidence. One of them has a net moment of 0.3 μB per formula unit, and the values are for another. Spins are opposed in all of the Mo–Mo pairs at 3.93 Å and in none at 5.55 Å. The spins form alternating (111) layers, 2.6 Å apart. DFT often gives a metal weak moments that the real one lacks, so this one's may not be real.", "This is the lowest state found from seven collinear starts. The list's distances and energies, per Mo, are from rougher runs with fewer k-points, on the structure relaxed from parallel spins. With the full k-points, and relaxed only where that promised a gain, this state lies 3.6 meV per Mo below parallel spins. Relaxing this order promised next to no gain, so its structure is the one to which the parallel start relaxed. The list leaves out the state without moments, which lies at +3.4."]}}